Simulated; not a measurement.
{"formula": "AuF", "space_group": "P2_1/m", "property": "phonon spectrum", "method": {"name": "harmonic phonons by finite displacements in r²SCAN+rVV10", "program": "The DFT code for the forces and phonopy 4.13 for the interpolation, with our own scripts for the force constants and sums", "known_error": "In our tests on crystals that r²SCAN makes metals without moments, the entropy at 298 K was typically 2% from the measured one and at worst 13% too low (13 crystals), the highest optical frequency at Γ, without any longitudinal shift, typically 4% and at worst 14% (14), and the zone's boundary wasn't tested."}, "notes": ["The force constants are from frozen waves at 10 distinct wavevectors, on a superlattice that is at least 9 Å across.", "The electrons are smeared by 0.15 eV, which weakens any anomaly that comes from the Fermi surface.", "The sums over the modes are given whether or not the crystal survives to each temperature, and leave out anharmonicity, thermal expansion and the electrons' part.", "The k-points can move a metal's low modes far: in our tests a denser mesh raised one by half in one metal, and made a large imaginary one real in another.", "An instability that the Fermi surface causes between the calculated wavevectors could be missed, as could a weak one to a uniform strain.", "The Debye temperature is that of a Debye spectrum with the same mean frequency, and can lie far from the usual one, which rests on the sound waves.", "Wavevectors q are in the reciprocal axes of the conventional cell.", "The values leave out spin–orbit coupling."], "caution": "Some of these results are doubtful; see the notes after them.", "values": {"has_imaginary_modes": false, "highest_frequency_cm-1": 428, "optical_frequencies_at_gamma_cm-1": [76, 130, 182, 183, 209, 254, 355, 392, 427], "frequencies_at_zone_boundary_cm-1": {"q = (0, 0, 1/2)": [30, 44, 45, 54, 164, 172, 178, 194, 319, 351, 401, 417], "q = (1/2, 0, 0)": [36, 38, 76, 87, 141, 177, 179, 227, 292, 361, 390, 401], "q = (1/2, 0, 1/2)": [37, 38, 69, 76, 171, 178, 189, 200, 284, 363, 364, 422], "q = (0, 1/2, 1/2)": [65, 65, 112, 112, 169, 169, 194, 194, 353, 353, 376, 376], "q = (0, 1/2, 0)": [66, 66, 111, 111, 167, 167, 196, 196, 300, 300, 411, 411], "q = (1/2, 1/2, 0)": [82, 82, 111, 111, 179, 179, 197, 197, 342, 342, 380, 380], "q = (1/2, 1/2, 1/2)": [83, 83, 106, 106, 182, 182, 197, 197, 329, 329, 387, 387]}, "dispersion_cm-1": {"(ζ, 0, 0)": {"ζ = 0": [0, 0, 0, 76, 130, 182, 183, 209, 254, 355, 392, 427], "ζ = 1/8*": [23, 29, 30, 76, 139, 177, 182, 207, 281, 357, 383, 423], "ζ = 1/4*": [40, 42, 53, 80, 150, 168, 183, 208, 326, 355, 366, 413], "ζ = 3/8*": [41, 41, 70, 85, 147, 171, 180, 220, 314, 354, 381, 404], "ζ = 1/2": [36, 38, 76, 87, 141, 177, 179, 227, 292, 361, 390, 401]}, "(0, ζ, 0)": {"ζ = 0": [0, 0, 0, 76, 130, 182, 183, 209, 254, 355, 392, 427], "ζ = 1/8*": [1, 33, 51, 79, 134, 162, 183, 204, 281, 350, 394, 421], "ζ = 1/4*": [18, 68, 82, 92, 144, 152, 185, 194, 306, 337, 399, 411], "ζ = 3/8*": [42, 81, 98, 108, 156, 173, 185, 190, 303, 318, 405, 411], "ζ = 1/2": [66, 66, 111, 111, 167, 167, 196, 196, 300, 300, 411, 411]}, "(0, 0, ζ)": {"ζ = 0": [0, 0, 0, 76, 130, 182, 183, 209, 254, 355, 392, 427], "ζ = 1/8*": [8, 18, 20, 71, 135, 180, 182, 208, 261, 361, 388, 427], "ζ = 1/4*": [16, 32, 37, 62, 147, 176, 180, 204, 281, 375, 378, 425], "ζ = 3/8*": [25, 41, 47, 53, 158, 173, 178, 198, 304, 362, 391, 421], "ζ = 1/2": [30, 44, 45, 54, 164, 172, 178, 194, 319, 351, 401, 417]}}, "density_of_states": {"bin_width_cm-1": 25, "percent_of_modes": [1, 7, 11, 11, 5, 1, 11, 16, 5, 0, 0, 1, 4, 8, 7, 10, 5, 0]}, "mean_frequency_cm-1": 205, "mean_frequency_by_element_cm-1": {"Au": 126, "F": 285}, "debye_temperature_of_the_mean_frequency_K": 394, "widest_gap_cm-1": 27, "branch_groups": [{"branches": 8, "range_cm-1": [0, 227], "kinetic_energy_percent": {"Au": 70, "F": 30}}, {"branches": 4, "range_cm-1": [254, 428], "kinetic_energy_percent": {"F": 90, "Au": 10}}], "zero_point_energy_meV_per_atom": 38.2, "vibrational_free_energy_meV_per_atom": {"50 K": 37, "100 K": 33, "200 K": 14, "298 K": -14, "600 K": -143, "1000 K": -373}, "vibrational_entropy_J_per_K_mol_atoms": {"50 K": 4.6, "100 K": 11.8, "200 K": 23.7, "298 K": 32.2, "600 K": 48.7, "1000 K": 61.2}, "isochoric_heat_capacity_J_per_K_mol_atoms": {"50 K": 7.2, "100 K": 13.7, "200 K": 20.2, "298 K": 22.5, "600 K": 24.3, "1000 K": 24.7}, "isochoric_specific_heat_at_298_K_J_per_g_K": 0.208, "mean_on_site_force_constant_N_per_m": {"Au": 266, "F": 103}, "rms_displacement_along_one_axis_at_298_K_Å": null, "rms_displacement_along_one_axis_at_0_K_Å": {"Au": 0.033, "F": 0.063}, "rms_displacement_by_axis_at_298_K_Å": null}, "structure": {"cell": {"a": 3.151, "b": 3.327, "c": 5.586, "beta": 93.24}, "sites": [["Au", "2e", 0.1073, 0.25, 0.3462], ["F", "2e", 0.7275, 0.25, 0.8706]], "relaxed_in": "r²SCAN+rVV10", "starting_structure": "a calculated one from the Open Quantum Materials Database"}, "ground_state": {"method": "r²SCAN+rVV10", "program": "dft", "energy_above_hull_meV_per_atom": 36, "magnetic_order": "none"}, "notes_on_the_results": {"notes": ["The zone's boundary is listed only where a wave doubles the cell. The softest mode there has 98% of its kinetic energy on Au, and moves the atoms mostly along a. Au moves furthest.", "In the interpolation, a few waves near zero frequency give 32% of the atoms' mass-weighted mean square displacement when warm. So the displacements at 298 K are unsettled and may be far off, and those at 0 K and the sums at 50 to 200 K are less sure than the rest.", "It's calculated as a metal, without LO–TO splitting, so if the real crystal has a gap, the top of each band of modes may be too low.", "The displacements at 0 K are rough, since they rest on long waves that slide layers, chains or molecules past one another.", "The dispersion's lines are in the reciprocal axes of the conventional cell, and run from Γ up to the wave that doubles the primitive cell. A point with * is interpolated, which is least sure for the lowest branches, and can make a real mode imaginary. On a superlattice under 10 Å across, a low mode with * can be off by half or more, as one was in our test of HfVGe. Here the interpolation may well make the lowest modes too soft.", "The remaining notes are on the crystal's structure and ground state.", "The ground state's bands, in r²SCAN+rVV10, touch or overlap only slightly, and that functional can close a real gap."]}, "run_times": {"this_property": ["r²SCAN+rVV10 single point, 47 runs: from 8 s (4 atoms, 2,304 k-points) to 1.7 min (16 atoms, 576 k-points) on 16 vCPUs, summing to 34 min.", "phonopy, phonon spectrum and thermal properties from given force constants (4 atoms): 1 s on 4 vCPUs (AMD EPYC).", "phonopy, phonon density of states from given force constants (4 atoms): 2 s on 4 vCPUs (AMD EPYC).", "phonopy, phonon dispersion from given force constants (4 atoms): 2 s on 4 vCPUs (AMD EPYC).", "Together these used 9.1 vCPU-hours."]}}